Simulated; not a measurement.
{"what": "The least recoil energy that knocks H off a surface, as in sputtering and in the ion step of plasma atomic layer etching", "surface": "Si₀.₅Ge₀.₅(100)-(2×1), with one H on each dimer atom, then modified (added HF: 3 in the cell, or 2.4 per nm²)", "kick": "It's given to the H atom, along the outward normal.", "series": "Other records change the material, its ending, the modifier, its coverage, the kicked atoms or the angle.", "method": "Born–Oppenheimer molecular dynamics in plane-wave PAW DFT, with r²SCAN in VASP, a cutoff of 400 eV and no dipole correction. It has a shifted 2×2 mesh, Gaussian smearing of 0.08 eV, whose free energy it follows, and the PAW files F, Ge, H and Si.", "search": "The kicked atoms are given one common velocity, and the rest start still, at 0 K. Velocity Verlet moves them on VASP's forces, with no thermostat and a time step that keeps each move under about 0.1 Å. As bonds stretch, the electrons are solved again from spin-polarised starts, and a lower state is taken. A trial near the threshold then goes back to about where that state became the lower. The energy that it still gains is added to the outward motion of the kicked atoms and their ligands. A trial ends once the leading atom has turned back, or has come clear, with whatever it carries, by 2.5 Å more than the covalent radii's sum and at least 4 Å, or by 0.8 Å less once it's over the whole slab and pulled by under 0.2 eV/Å. One that does neither in 1.6 ps or 700 steps, or that nears the slab's next image, counts as not leaving. One that is clear counts as leaving if it has energy to spare. That is its kinetic energy along the normal, less the binding that remains and the numerical drift of the total energy, of which a hot molecule, or one with atoms that weren't kicked, is charged only its rise's share. The binding comes from the slab and the fragment calculated apart, each neutral and as it stands. Kicks are tried until one that takes it off and one that doesn't lie within 6%. That assumes that a stronger kick never does less, which can fail where the atom runs into others or can take them with it. Where that seemed likely, a weaker kick was tried too.", "limits": "This is one site and one direction, and counts only the first flight. What leaves is taken to be neutral, and the electrons stay in their lowest state that was found. Their total spin is free to change, which a real flight may be too quick for, and would then cost more. There are no vibrations, which would spread the threshold, and no spin–orbit coupling, which would lower it for a heavy open-shell atom. It isn't the ion energy at which sputtering begins, since an ion passes on only part of its energy, and that has to be turned outwards.", "check_against_measurements": "Three thresholds in r²SCAN were checked against electron-beam damage. A threshold's largest part is the energy to free an atom, which was checked by 24 elements' cohesive energies, without zero-point or spin–orbit terms. In r²SCAN those are a mean of 0.36 eV (6%) off, and the differences between elements 0.51 eV (25%), of which 94% have the right sign. The three thresholds meet the marks that were set beforehand, and those differences miss theirs, of 20%. Neither check has a surface of this sort, so it's unchecked.", "slab": "F₃Ge₂₈H₂₇Si₂₈, over 122 Å². The slab was cut from the bulk crystal, with 7 atomic layers and an H-capped back. The lowest 2 layers and their H are held. Of the surface before its modification: The alloy is one random arrangement, with each layer half Ge and every dimer Si–Ge, whereas Ge gathers at a real face. The modified layer is the lowest, in r²SCAN+rVV10 in our DFT code, of those that learned potentials proposed after 4,929 trial structures. A plasma leaves a layer that is less ordered, and often thicker. Its lattice is r²SCAN+rVV10's, from our DFT code. Its free atoms were relaxed in r²SCAN in VASP, to a largest force of 0.03 eV/Å.", "threshold_in_r²SCAN": {"eV": 3.26, "between_eV": [3.174, 3.349], "found": "as the middle of those two kicks, to within 2.7%", "the_H_leaves_just_above_it_as": "H", "ratio_to_the_frozen_removal_energy": 1.02}, "the_kicked_atoms": {"about": "In r²SCAN, before the kick. Bonds are judged by distance, up to 1.25 times the covalent radii's sum, but none is counted between a compound's cations, and only one for an H on a non-metal. Bader's charges scatter by about 0.1 e between like atoms, and divide a bond between the host's own atoms unreliably.", "kicked_mass_Da": 1.0, "depth_of_the_H_under_the_highest_atom_Å": 1.66, "bonds_to_the_rest_Å": {"H–Ge": [1.54]}, "Bader_charges_e": {"the_kicked_H": -0.26, "mean_of_the_atoms_that_hold_it": {"Ge": 0.09}}, "the_slab's_gap_on_these_k_points_eV": 1.86}, "frozen_removal_energy": {"about": "The energy to take the kicked atoms far away with every atom frozen, theirs and the slab's, as single points on the r²SCAN structure. The slab and the free atoms are each neutral, and each the lowest that a few starting spins led to. The other methods start from r²SCAN's electronic states, and only rVV10 has long-range dispersion. Nothing relaxes, so it's more than a desorption energy.", "eV": {"r²SCAN": 3.19, "r²SCAN+rVV10": 3.2, "PBEsol": 3.19, "RPBE": 2.97, "HSE06": 3.17}, "the_methods": "agree that it costs energy", "spread_eV": 0.23, "spread_%_of_r²SCAN's": 7.2, "moments_in_r²SCAN_μB": {"free H": 1, "the slab that is left": 1.0}}, "trials_in_r²SCAN": [{"kick_eV": 3.174, "outcome": "the H turned back", "after_fs": 46, "steps_calculated": 42, "highest_rise_Å": 2.21, "gained_by_changes_of_spin_state_eV": 0.02, "drift_of_the_total_energy_%_of_the_kick": -0.2}, {"kick_eV": 3.349, "outcome": "H leaves", "after_fs": 27, "steps_calculated": 32, "highest_rise_Å": 2.67, "kinetic_energy_along_the_normal_eV": 0.13, "binding_that_remains_eV": 0.04, "spare_eV": 0.09, "gained_by_changes_of_spin_state_eV": 0.02, "drift_of_the_total_energy_%_of_the_kick": 0.1}, {"kick_eV": 4.763, "outcome": "H leaves", "after_fs": 13, "steps_calculated": 30, "highest_rise_Å": 2.66, "kinetic_energy_along_the_normal_eV": 1.57, "binding_that_remains_eV": 0.04, "spare_eV": 1.53, "gained_by_changes_of_spin_state_eV": 0.03, "drift_of_the_total_energy_%_of_the_kick": 0.1}], "the_slowest_flight_that_left": {"about": "In r²SCAN, after the kick of 3.349 eV. The rise, the kinetic energy and the pull are along the normal, for the centre of mass of the kicked atoms with any ligands that hung on them, less any that have broken away. Their moment is that within the PAW spheres, which hold only part of it.", "columns": ["fs", "rise_Å", "kinetic_energy_eV", "the_cell's_potential_energy_eV", "pull_back_eV_per_Å", "moment_μB"], "rows": [[2.25, 0.53, 2.32, 1.03, 2.7, 0.0], [5.24, 1.05, 1.01, 2.31, 2.22, 0.0], [9.71, 1.56, 0.45, 2.84, 0.7, 0.33], [16.05, 2.05, 0.22, 3.06, 0.28, 0.36], [24.2, 2.51, 0.14, 3.14, 0.1, 0.38]], "hardest_pull_eV_per_Å": 2.7, "at_a_rise_of_Å": 0.53, "as_H_comes_clear": {"angle_from_the_normal_deg": 31, "kinetic_energy_of_its_sideways_motion_eV": 0.05, "kinetic_energy_of_the_slab_eV": 0.02, "largest_move_of_an_atom_of_the_slab_Å": 0.05}}, "least_energy_of_a_particle_that_could_give_the_kick": {"about": "By the kinematics of one elastic head-on collision, from the r²SCAN threshold. They hold only for one direct hit from behind the atom, as by an electron that has crossed a thin foil, and aren't thresholds for a plasma's ions.", "an_ion_eV": {"He": 5.07, "Ne": 18.0, "Ar": 34.0, "Kr": 69.4, "Xe": 108.0}, "an_electron_keV": 1.5}, "tests_of_the_method": {"The frozen removal energy in r²SCAN on a Γ-centred 3×3 mesh": {"eV": 3.19, "difference_eV": 0.0, "difference_%": 0.0}}, "structure": {"about": "In Å, with atoms counted from 0.", "cell": [[11.067, 0.0, 0.0], [0.0, 11.067, 0.0], [0.0, 0.0, 26.2]], "symbols": ["Si", "Si", "Ge", "Si", "Ge", "Si", "Ge", "Ge", "Ge", "Si", "Ge", "Si", "Si", "Si", "Ge", "Ge", "H", "H", "H", "H", "H", "H", "H", "H", "H", "H", "H", "H", "H", "H", "H", "H", "Si", "Ge", "Ge", "Si", "Ge", "Si", "Si", "Ge", "Si", "Ge", "Si", "Ge", "Si", "Ge", "Ge", "Si", "Ge", "Si", "Si", "Ge", "Si", "Ge", "Ge", "Si", "Ge", "Si", "Ge", "Ge", "Ge", "Si", "Si", "Si", "Si", "Si", "H", "H", "F", "H", "H", "H", "H", "Si", "Si", "Ge", "Ge", "Ge", "Ge", "H", "H", "F", "F", "H", "H", "H"], "positions": [[8.3, 5.533, 2.959], [0.0, 8.3, 2.959], [8.3, 0.0, 2.959], [0.0, 2.767, 2.959], [2.767, 5.533, 2.959], [5.533, 8.3, 2.959], [2.767, 0.0, 2.959], [5.533, 2.767, 2.959], [9.683, 4.15, 4.343], [1.383, 6.917, 4.343], [9.683, 9.683, 4.343], [1.383, 1.383, 4.343], [4.15, 4.15, 4.343], [6.917, 6.917, 4.343], [4.15, 9.683, 4.343], [6.917, 1.383, 4.343], [7.483, 4.721, 2.046], [9.133, 6.326, 2.044], [0.831, 9.102, 2.049], [10.237, 7.505, 2.044], [7.467, 10.225, 2.018], [9.121, 0.841, 2.006], [10.257, 1.954, 2.036], [0.807, 3.582, 2.037], [3.584, 6.371, 2.0], [1.93, 4.685, 2.029], [6.342, 9.119, 2.042], [4.724, 7.488, 2.036], [1.928, 10.234, 2.017], [3.598, 0.842, 2.015], [6.372, 3.599, 2.017], [4.704, 1.916, 2.021], [0.055, 5.527, 5.705], [2.723, 8.29, 5.756], [11.072, 0.025, 5.77], [2.731, 2.79, 5.67], [5.552, 5.529, 5.724], [8.275, 8.295, 5.693], [5.541, 11.046, 5.715], [8.331, 2.754, 5.791], [1.378, 4.129, 7.095], [4.158, 6.922, 7.181], [1.355, 9.675, 7.137], [4.092, 1.351, 7.017], [6.965, 4.189, 7.103], [9.701, 6.929, 7.036], [6.911, 9.665, 7.143], [9.725, 1.401, 7.2], [2.753, 5.477, 8.563], [5.526, 8.302, 8.588], [2.731, 11.018, 8.431], [5.528, 2.779, 8.352], [8.322, 5.589, 8.422], [11.035, 8.316, 8.548], [8.331, 11.082, 8.589], [0.048, 2.774, 8.52], [4.232, 4.078, 9.938], [4.123, 9.749, 9.853], [6.814, 1.43, 9.9], [9.68, 4.218, 9.851], [1.367, 6.905, 9.969], [9.604, 9.608, 9.965], [1.496, 1.399, 9.812], [5.005, 0.458, 11.122], [11.149, 5.414, 11.302], [-2.634, 13.681, 13.25], [10.423, 10.369, 10.937], [12.079, 4.417, 11.898], [-1.84, 12.306, 13.133], [1.909, 9.244, 12.202], [0.64, 11.677, 10.731], [10.433, 6.1, 12.403], [5.371, 0.068, 12.512], [6.92, 6.842, 9.839], [6.05, 5.073, 11.109], [8.097, 8.322, 11.265], [7.768, 3.322, 11.115], [2.79, 8.377, 11.281], [3.294, 2.206, 11.163], [2.862, 2.555, 12.6], [7.053, 9.286, 11.869], [-3.836, 13.424, 14.256], [-1.651, 14.712, 13.959], [3.715, 7.535, 12.185], [8.793, 7.615, 12.436], [5.732, 5.461, 12.511]], "held_atoms": [0, 1, 2, 3, 4, 5, 6, 7, 8, 9, 10, 11, 12, 13, 14, 15, 16, 17, 18, 19, 20, 21, 22, 23, 24, 25, 26, 27, 28, 29, 30, 31], "kicked_atoms": [79], "direction_of_the_kick": [0, 0, 1], "moves_of_over_0.2_Å_by_the_end_of_the_trial_at_3.349_eV": {"H 79": [0.56, -0.46, 2.67]}}, "run_times": ["r²SCAN relaxation in VASP (86 atoms): 985 s on 32 vCPUs (Intel Xeon).", "single point in VASP (r²SCAN), 6 runs (85 to 86 atoms): 57 to 1,497 s each on 32 vCPUs (AMD EPYC, Intel Xeon).", "single points of a free atom or molecule in VASP, in several spin states (r²SCAN) (1 atoms): 19 s on 16 vCPUs (Intel Xeon).", "a leg of a r²SCAN trajectory in VASP, 3 runs (86 atoms): 2,408 to 2,906 s each on 32 vCPUs (AMD EPYC).", "single points in VASP (r²SCAN, r²SCAN+rVV10, PBEsol, RPBE), 2 runs (85 to 86 atoms): 231 s each on 32 vCPUs (AMD EPYC).", "single points of a free atom or molecule in VASP, in several spin states (r²SCAN, r²SCAN+rVV10, PBEsol, RPBE) (1 atoms): 44 s on 16 vCPUs (Intel Xeon).", "r²SCAN single point in VASP, with Bader's charges by critic2 (86 atoms): 108 s on 32 vCPUs (Intel Xeon).", "single points in VASP (r²SCAN, HSE06), 2 runs (85 to 86 atoms): 1,231 to 1,956 s each on 32 vCPUs (Intel Xeon).", "single points of a free atom or molecule in VASP, in several spin states (r²SCAN, HSE06) (1 atoms): 64 s on 16 vCPUs (AMD EPYC)."]}